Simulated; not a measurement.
{"property": "adsorption energy", "adsorbate": "SiBr4", "adsorbate_name": "silicon tetrabromide", "adsorbate_formula": "Br4Si", "surface": "TiN(111), with a full layer of NH in the places of the next N", "series": ["Adsorption of the compounds SiX4 on TiN(111), with a full layer of NH in the places of the next N, changing the ligands", "Adsorption of the compounds MBr4 on TiN(111), with a full layer of NH in the places of the next N, changing the central atom M"], "definition": "The energy of the slab with one adsorbate, less those of the relaxed clean slab and the free adsorbate, so that a negative one means binding. It has no zero-point, thermal or spin–orbit term.", "method": "Plane-wave PAW DFT, with a dipole correction and Gaussian smearing of 0.2 eV, extrapolated to none. r²SCAN+rVV10 relaxed the slabs at a cutoff of 570 eV with a shifted 2×2 mesh, and their energies are single points with a shifted 3×3 mesh. rev-vdW-DF2 and vdW-DF2 each relaxed the lowest structure and its references again, with no search of its own (so a looser form may be lower in it) and with the slab scaled to its own lattice, at 510 eV (570 for vdW-DF2). The free adsorbate is in a box, at Γ with 0.01 eV of smearing. The DFT code's cutoffs are the middle of a smooth edge, and its single points have its search for lower electronic states. The slab's runs have no spin.", "slab": "The slab was cut from the bulk crystal, with 7 atomic layers, of which 4 are Ti. The lowest 3 are held at the bulk's places. A held layer of O covers its back. Its cell has 48 Ti, 48 N, 12 H and 12 O, and one adsorbate on one side, which is 1.08 per nm².", "search": "The learned potential PET-MAD with D3 and another learned potential proposed poses from 208 starts and 48 further moves. DFT took a few steps in 10 trials, and went on to relax 4. The search was for the whole molecule, and didn't look for its reactions, whose products may lie much lower. Starts were put in contact, so a barrier may lie between the gas and a structure here.", "known_errors": "This sort of face wasn't checked against measurements. On others r²SCAN+rVV10 mostly bound small adsorbates too strongly, with mean errors of 23% for atoms, radicals and CO on bare metals, 31% for other molecules there and 41% on bare conducting compounds. Against the RPA on its own structures, on Cu, Ru, Mo and TiN, r²SCAN+rVV10 bound molecules more strongly by 0.42 eV on average (44%, in 38 cases), and atoms and radicals by 0.45 eV (12%, in 17). rev-vdW-DF2 did so by 21% and 13%. In 70 random cases, two searches that were at least as thorough as this one differed by over 0.05 eV in five (by up to 1.2 eV, or about 50%), and in a sixth only one of them found a minimum with the molecule whole. So a lower structure is missed in a few per cent or more. In 25 cases, 1.3 to 2 times the area moved the energy by 0.02 eV on average (1%), and 0.19 at most. On ten metallic faces two more held layers moved CO's and O's energies by 0.06 eV on average (2%), and by 0.13 at most.", "notes": ["The full, ordered layer is an idealised ending."], "adsorption_energy_eV": {"r²SCAN+rVV10": -0.49, "rev-vdW-DF2": -0.46, "vdW-DF2": -0.57}, "agreement": "The 3 functionals agree on the sign. They span 0.11 eV, or 22% of r²SCAN+rVV10's value.", "in_r²SCAN+rVV10": {"geometry": {"about": "A bond here is a distance within 0.4 Å of the sum of two covalent radii, or 0.3 Å with H.", "binding": "No atom of it is within bonding distance of the surface, and it has no ordinary hydrogen bond.", "pair_that_comes_nearest_to_a_bond_ang": {"adsorbate Br to surface H": 2.86}, "height_of_its_lowest_Br_over_the_outermost_N_ang": 3.44, "its_most_changed_bonds_free_and_adsorbed_ang": {"Br–Si": [[2.194, 2.214], [2.194, 2.214], [2.194, 2.214], [2.194, 2.204]]}, "largest_move_in_the_slab_but_for_H_ang": {"N": 0.01}, "shortest_distance_to_its_periodic_images_ang": 6.95}, "parts_of_the_energy_eV": {"straining_the_slab": 0.0, "straining_the_adsorbate": 0.01, "joining_the_two_in_those_shapes": -0.5}, "rVV10's_term_within_the_whole_eV": -0.37, "bader_charges_e": {"net_on_the_adsorbate's_atoms": -0.08}, "dipole_of_the_free_adsorbate_debye": 0.01, "work_function_clean_and_covered_eV": [2.49, 2.89], "vibrations": {"about": "Harmonic and unscaled. The slab is fixed. Modes against the surface are rough, and those under 100 cm⁻¹ aren't listed.", "free_per_cm": [489, 486, 486, 244, 134, 134, 134], "adsorbed_per_cm": [477, 459, 459, 188, 122, 122, 121], "change_of_zero_point_energy_on_adsorption_eV": 0.0}, "structure": {"about": "In Å, from the slab's nearest atom, with z along the outward normal.", "cell_ang": [[10.347, 0.0, 0.0], [-5.174, 8.961, 0.0], [0.0, 0.0, 31.0]], "adsorbate": ["Si 1.74 2.97 3.18", "Br 0.30 4.47 2.43", "Br 1.74 2.97 5.39", "Br 1.16 0.97 2.43", "Br 3.76 3.47 2.44"], "nearest_atoms_of_the_slab": ["H 0.00 0.00 0.00", "H 5.18 2.95 0.00", "H 0.04 5.96 0.00", "H 0.01 2.97 0.00", "H 2.61 1.48 0.00", "H 2.60 4.47 0.00", "H 2.61 -1.50 0.01", "H -2.57 4.46 0.01", "H 5.18 5.96 0.01", "N 0.02 -0.01 -1.01", "N 0.02 2.98 -1.01", "N 5.20 2.98 -1.01", "N 0.02 5.97 -1.01", "N 2.61 1.49 -1.01", "N 2.60 4.48 -1.01"]}}, "as_the_other_functionals_relaxed_it": {"rev-vdW-DF2": {"lattice_longer_by_percent": 0.1, "distance_from_its_Br_to_H_ang": 2.82}, "vdW-DF2": {"lattice_longer_by_percent": 2.5, "distance_from_its_Br_to_H_ang": 2.85}}, "orbital_levels_from_the_vacuum_eV": {"about": "An empty level within 1.2 eV of the vacuum is left out.", "r²SCAN+rVV10": {"free_adsorbate": {"highest_filled": -7.7, "lowest_empty": -2.33}}}, "runs_below": "They are those on the slab with its adsorbate, and any that ran out of memory. The references' had like inputs, and are left out with their warnings. The first steps were stopped after six on purpose, which the DFT code can call a failure.", "run_times": ["relaxations with a learned potential, and not DFT (125 atoms): 26 s on one shared H100.", "search for poses with the learned potential PET-MAD-S 1.6.0 and D3 (125 atoms): 732 s on 16 vCPUs (Intel Xeon).", "r²SCAN+rVV10 first steps from several poses in the DFT code, 3 runs (125 atoms): 612 to 1,439 s each on 8 vCPUs (AMD EPYC, Intel Xeon).", "r²SCAN+rVV10 relaxation, 2 runs (125 atoms): 169 to 757 s each on 8 vCPUs (Intel Xeon).", "r²SCAN+rVV10 forces at displaced structures, for vibrations, in the DFT code (125 atoms): 2,200 s on 8 vCPUs (AMD EPYC).", "run in the DFT code that needed more memory, 2 runs: 398 to 2,103 s each on 8 vCPUs (AMD EPYC, Intel Xeon).", "r²SCAN+rVV10 single point (125 atoms): 375 s on 16 vCPUs (AMD EPYC).", "r²SCAN+rVV10 single point, 2 runs (125 atoms): 668 to 1,668 s each on 8 vCPUs (AMD EPYC, Intel Xeon).", "rev-vdW-DF2 relaxation (125 atoms): 289 s on 8 vCPUs (Intel Xeon).", "rev-vdW-DF2 single point (125 atoms): 175 s on 8 vCPUs (Intel Xeon).", "vdW-DF2 relaxation (125 atoms): 990 s on 8 vCPUs (Intel Xeon).", "vdW-DF2 single point (125 atoms): 176 s on 16 vCPUs (AMD EPYC)."]}